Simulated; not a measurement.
{"formula": "Fr2KRuF6", "space_group": "Fm-3m", "property": "refractive index and optical absorption", "method": {"name": "r²SCAN by independent particles, moved to HSE06's gap, without excitons, local fields, phonons or spin–orbit coupling", "program": "dft", "known_error": "We have no test on magnets, and in our tests on 54 other crystals with direct gaps over 1.2 eV, it missed the refractive index measured below the gap by 3% on average."}, "notes": ["Spin–orbit coupling, which is left out, may change the gap and this spectrum.", "The onsets share the error of HSE06's gap. In our one test on a magnet of a 4d or 5d metal HSE06's gap was about 2 eV wider than the measured one, and in 44 magnetic insulators of 3d metals it missed by 0.7 eV on average.", "The remaining notes are on the crystal's structure and ground state.", "Nearly all the compounds of Fr from which the hull is built are copies of like elements' compounds, so a missing competing phase is likelier than usual.", "The magnetic orders were compared without spin–orbit coupling, which is strong on Ru, and can change which is lowest.", "r²SCAN can choose the wrong magnetic order, or give one to a crystal that really has none."], "caution": "Some of these results are doubtful; see the notes after them.", "values": {"refractive_index_at_long_wavelengths": 1.58, "electronic_permittivity": 2.51, "refractive_index_at_589_nm": 1.6, "abbe_number": null, "onset_of_direct_absorption_at_1_per_μm_eV": 7.07, "onset_above_band_gap_eV": 4.41, "onset_of_direct_absorption_at_10_per_μm_eV": 7.25, "direct_absorption_at_589_nm_per_μm": 0, "efficiency_of_an_ideal_solar_cell_0.5_μm_thick_by_direct_absorption_percent": 0.1}, "structure": {"cell": {"a": 9.189}, "sites": [["Fr", "8c", 0.25, 0.25, 0.25], ["K", "4a", 0, 0, 0], ["Ru", "4b", 0.5, 0.5, 0.5], ["F", "24e", 0.2811, 0, 0]], "relaxed_in": "r²SCAN", "starting_structure": "a guess, made by putting other elements into another crystal's structure, with its cell estimated from like compounds, by learned potentials and a fit to DFT's volumes"}, "ground_state": {"method": "r²SCAN", "program": "dft", "energy_above_hull_meV_per_atom": 0, "magnetic_order": "ferromagnetic", "kind_of_order_is_decided_in_this_method": false}, "notes_on_the_results": {"notes": ["Every transition is moved up by 1.86 eV, which makes the least direct gap 2.66 eV, as in HSE06. That is also its band gap.", "The transition across r²SCAN's least direct gap, at X, is forbidden or nearly so: its Kane energy 2|p|²/m is under 0.01 eV. No transition at that point up to 3.0 eV higher has a mean Kane energy of 1 eV.", "Direct absorption that is under 1 per μm, but can still matter in a thick piece, begins at the least direct gap of 2.66 eV.", "Some polarisation reaches 1 per μm at 7.06 eV, and at 7.42 eV all of them do, a spread of 0.36 eV.", "Up to 10 eV, the mean ε₂, smoothed by 0.1 eV, has peaks of 1.2 at 7.4 eV, 1.3 at 8.8 eV and 1.9 at 9.3 eV.", "The mean index rises by 0.0082 from 656 to 486 nm, for an Abbe number of 72.6, which doesn't count, since the crystal absorbs at or near those wavelengths.", "Sunlight (AM1.5G) offers 4.4 mA/cm² above the band gap of 2.66 eV, of which a film 500 nm thick on a mirror, with no reflection at its front, absorbs 0.0. With only the radiative loss of a perfect absorber with that gap, a film's efficiency would be 0.1%. That is as uncertain as the absorption near the edge.", "The shift exceeds the gap that it corrects, so the strength of the absorption near the edge is uncertain. Where that absorption is strong, the index is uncertain too, even at long wavelengths. In a magnet one shift for all transitions is crude, and those within an ion's own shell, which colour many such crystals, are missing. Its magnetic order, with its orbitals, has less symmetry than the given structure, and so adds to any difference between polarisations. Domains, or warmth, would average that part out.", "The remaining notes are on the crystal's structure and ground state.", "The magnetic order is undecided, since the lowest states are too close to rank with confidence.", "A distortion to a lower symmetry strains the crystal by up to 0.9% and shifts atoms by up to 0.03 Å, which is averaged out in the structure that is given.", "Without a U, the gap in r²SCAN of a compound with moments on an open d shell can be several times too narrow."]}, "run_times": {"this_property": ["HSE06 single point with band energies (10 atoms, 75 k-points, bands at 4 k-points, spin-polarised): 24 s on 32 vCPUs (Intel Xeon).", "r²SCAN single point with independent-particle optics, 2 runs (10 atoms, 200 k-points, spin-polarised): 25 s (1 k-point for the optics, 20 empty bands) and 4.2 min (44 empty bands, k·p interpolation between the k-points) on 4 vCPUs (AMD EPYC).", "Together these used 31 vCPU-minutes."]}}